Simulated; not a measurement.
{"formula": "TiTaNi4", "space_group": "P4/mmm", "property": "orbital make-up of the electronic states", "method": {"name": "r²SCAN, with Löwdin's projections of the states", "program": "our DFT code", "known_error": "In our tests on 61 crystals, our DFT code and VASP agreed within 0.05 eV on a centre and 1 point on a share nine times in ten, but another choice of orbitals often changes a share by 10 to 60% of itself, and typically moves a centre by 0.1 eV, or by 0.3 for an early metal's d and 0.7 for a metal's p."}, "notes": ["Our DFT code projects the states on free atoms' orbitals, made orthogonal by Löwdin's method, and our own script averages over energy, so counts and shares are approximate.", "A shell's centre is the mean energy of the middle 80% of its filled states, over all its element's atoms, and its marks are the means around their 10% and 90% points. Its count includes its share of the bonds, so a formally empty shell has one too.", "Energies are from the Fermi level, and states are counted down to −12 eV, or −17 for Ti 3d and Ta 5d. A shell may have gaps between its marks, so its centre is a mean and needn't be a level. Weight in a distant band can pull a mark far out, and the centre too.", "Densities of states are of both spins, and are converged to about 5%, except beside narrow peaks and in dips. Those at the Fermi level are averaged over about 0.1 eV, so beside a steep edge they take in its tail.", "The rest of the states lies in shells that aren't named, such as most elements' outer s, or in no orbital, as between the atoms. Most metals' empty p shells aren't projected on, so their neighbours' counts and shares take in part of that weight.", "These states are calculated without spin–orbit coupling, which would split Ta 5d."], "values": {"filled_shells": {"Ti 3d": {"electrons_per_atom": 2.9, "centre_eV": -2.08, "lower_mark_eV": -3.9, "upper_mark_eV": -0.4}, "Ta 5d": {"electrons_per_atom": 4.1, "centre_eV": -3.15, "lower_mark_eV": -5.1, "upper_mark_eV": -0.7}, "Ni 3d": {"electrons_per_atom": 8.8, "centre_eV": -1.96, "lower_mark_eV": -3.6, "upper_mark_eV": -0.7}}, "states_at_the_fermi_level_per_eV_per_atom": 0.41, "mean_states_per_eV_per_atom_in_ranges_from_the_fermi_level": {"−1.5 to 0 eV": 1.76, "−0.3 to 0 eV": 0.66, "0 to 0.3 eV": 0.37, "0 to 1.5 eV": 0.47}, "shares_at_the_fermi_level_percent": {"Ni 3d": 45, "Ti 3d": 15, "Ta 5d": 14, "the rest": 25}, "states_at_the_fermi_level_per_eV_per_atom_of_its_element": {"Ti 3d": 0.38, "Ta 5d": 0.35, "Ni 3d": 0.28}}, "structure": {"cell": {"a": 3.104, "c": 7.83}, "sites": [["Ti", "1a", 0, 0, 0], ["Ta", "1d", 0.5, 0.5, 0.5], ["Ni", "2g", 0, 0, 0.333], ["Ni", "2h", 0.5, 0.5, 0.1638]], "relaxed_in": "r²SCAN", "starting_structure": "a calculated one from the Open Quantum Materials Database"}, "ground_state": {"method": "r²SCAN", "program": "our DFT code", "energy_above_hull_meV_per_atom": 56, "magnetic_order": "none"}, "notes_on_the_results": {"notes": ["Within 1.5 eV of the Fermi level the density of states, per eV and atom and averaged over about 0.1 eV, is highest (3.33) at −0.95 eV. It stays above half of that from −1.23 to −0.53 eV. Within 1.5 eV of the Fermi level it is lowest (0.29) at +1.00 eV."]}, "run_times": {"this_property": ["Our DFT code, r²SCAN single point with density of states (6 atoms, 605 k-points, 3,969-point k-mesh for the density of states): 32 s on 4 vCPUs (AMD EPYC)."]}}